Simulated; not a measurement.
{"formula": "MgCd2(PO4)2", "space_group": "P-1", "property": "effective masses", "method": {"name": "r²SCAN without spin–orbit coupling or phonons, as the bare bands' conductivity masses, averaged over each edge's carriers at 300 K", "program": "The DFT code and BoltzTraP2 26.3.1", "known_error": "We have no test on bands as narrow as its holes', whose masses depend strongly on the functional, and whose real carriers often hop as small polarons, while in our tests the electrons' masses of 12 semiconductors were 8% off HSE06's."}, "notes": ["A carrier's mass is the harmonic mean over directions.", "The distance to the next band is the least at one k-point, among the states within 0.1 eV of the edge.", "Coordinates of k are in the reciprocal axes of the conventional cell.", "The remaining notes are on the crystal's structure and ground state.", "The gap in r²SCAN is typically 20 to 30% too narrow, by our tests."], "values": {"electron_mass_mₑ": 0.45, "electron_masses_by_direction_mₑ": {"at 14° from c": 0.4, "at 24° from [11−1]": 0.45, "at 13° from the normal to the bc plane": 0.49}, "electron_density_of_states_mass_mₑ": 0.44, "effective_density_of_conduction_states_at_300_K_per_cm3": 7.4e+18, "conduction_bottom_at": "Γ", "distance_to_the_next_conduction_band_eV": 2.46, "hole_mass_mₑ": 4.9, "hole_masses_by_direction_mₑ": {"at 4° from [1−11]": 2.6, "at 6° from [1−1−1]": 6.3, "at 17° from [110]": 13}, "hole_density_of_states_mass_mₑ": 10, "effective_density_of_valence_states_at_300_K_per_cm3": 8.3e+20, "valence_top_at": "near k = (0.38, 0.22, 0.4)", "distance_to_the_next_valence_band_eV": 0.06}, "structure": {"cell": {"a": 4.832, "b": 5.586, "c": 6.66, "alpha": 74.23, "beta": 84.3, "gamma": 70.25}, "sites": [["Mg", "1a", 0, 0, 0], ["Cd", "2i", 0.2892, 0.284, 0.3212], ["P", "2i", 0.3704, 0.3205, 0.7908], ["O", "2i", 0.2099, 0.6036, 0.6714], ["O", "2i", 0.2249, 0.2369, 0.0031], ["O", "2i", 0.3111, 0.697, 0.1732], ["O", "2i", 0.3598, 0.1245, 0.6663]], "relaxed_in": "r²SCAN", "starting_structure": "a calculated one from the Open Quantum Materials Database"}, "ground_state": {"method": "r²SCAN", "program": "dft", "energy_above_hull_meV_per_atom": 32, "magnetic_order": "none"}, "run_times": {"this_property": ["r²SCAN single point with band energies, 5 runs (13 atoms, 60 k-points): from 6 s (bands at 309 k-points) to 13 s (bands at 320 k-points) on 16 vCPUs, summing to 46 s.", "r²SCAN single point with band energies (13 atoms, 60 k-points, bands at 1 k-point): 6 s on 4 vCPUs (AMD EPYC).", "BoltzTraP2, band interpolation and Boltzmann transport (13 atoms, 5 bands, 715 irreducible k-points): 10 s on 4 vCPUs (AMD EPYC).", "Together these used 13 vCPU-minutes."]}}